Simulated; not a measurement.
{"formula": "BiInO3", "space_group": "Pna2_1", "property": "vacancy", "of": {"defect": "Bi vacancy", "charge": 0}, "method": {"name": "r²SCAN supercell, relaxed in a fixed cell", "program": "dft", "known_error": "In 25 pure metals the vacancy's energy was 0.3 eV from the measured one on average and up to 1.1 eV off, and five vacancies other than O's in compounds with a gap were 0.2 to 1.1 eV too low; no alloy or metallic compound was checked, and of magnetic compounds only two oxides, whose O vacancies were 0.3 and 0.9 eV too high."}, "notes": ["It is in a supercell of 80 atoms that repeats every 11.2 Å.", "In the compound the chemical potential of Bi is at most its element's, and wherever it is lower, the vacancy costs less by as much.", "Only the neutral defect was calculated, though in a crystal with a gap a charged one may cost less.", "The values leave out spin–orbit coupling.", "The remaining notes are on the crystal's structure and ground state.", "With spin–orbit coupling a gap in r²SCAN is usually too narrow, so it needn't be nearer the real one than the gap without."], "caution": "Some of these results are doubtful; see the notes after them.", "values": {"formation_energy_with_its_atom_put_in_its_element_eV": 5.48, "the_same_with_no_atom_moved_eV": 8.06, "element_as": "rhombohedral Bi (space group R-3m)", "change_of_net_moment_muB": 1.0}, "structure": {"cell": {"a": 5.965, "b": 5.624, "c": 8.436}, "sites": [["Bi", "4a", 0.062, 0.0049, 0], ["In", "4a", 0.0023, 0.5023, 0.2208], ["O", "4a", 0.0457, 0.611, 0.4619], ["O", "4a", 0.1671, 0.163, 0.2254], ["O", "4a", 0.2045, 0.197, 0.6427]], "relaxed_in": "r²SCAN", "starting_structure": "a calculated one from the Materials Project"}, "ground_state": {"method": "r²SCAN", "program": "dft", "energy_above_hull_meV_per_atom": 29, "magnetic_order": "none"}, "notes_on_the_results": {"notes": ["Relaxing moves the nearest atoms: 5 O by between 0.02 Å inwards and 0.58 Å outwards. The distances that shorten by 0.4 Å or more, to under 3.6 Å, are 1 Bi–O from 2.85 to 2.14 Å, 1 Bi–O from 3.54 to 3.11 Å, 1 O–O from 3.53 to 2.87 Å, 1 O–O from 3.76 to 3.11 Å and 2 O–O from 4.51 to 3.56 Å.", "The crystal's gap in r²SCAN is 3.47 eV, and the vacancy leaves 1.0 empty states in it, about 0.5 eV above the valence band, and 2.0 empty states in it, about 1.3 eV above the valence band.", "Many real oxides, nitrides and halides trap a hole on one or two anions beside a cation's vacancy, and a functional without exact exchange tends to spread it. So such a vacancy's empty levels may lie much deeper in the gap, and nothing here shows that it is a shallow acceptor.", "One Bi lies 8.2 Å away, about as far as the supercell reaches, yet its bond to one O, which is 6.1 Å from the defect, goes from 2.53 to 2.41 Å. So the distortion may be that of the defect and its copies together, and a lone one's may differ. A learned potential (PET-OMat) gave DFT its first guess, and found no other low minimum by pushing the atoms around this vacancy. From the undistorted crystal, DFT reached the same energy. Four further starting structures for DFT had a new bond between two of the vacancy's anions. Those gave no clearly lower form. Also relaxed: the same site from a starting structure with bonded anions, 1.20 eV higher (its largest move is O's 1.54 Å and its shortest new contact is O–O at 1.34 Å); the same site from a starting structure with bonded anions, 1.39 eV higher (its largest move is O's 1.00 Å and its shortest new contact is O–O at 1.35 Å); the same site from a starting structure with bonded anions, 1.55 eV higher (its largest move is O's 1.24 Å and its shortest new contact is O–O at 1.51 Å); the same site from a starting structure with bonded anions, 1.59 eV higher.", "The remaining notes are on the crystal's structure and ground state.", "Without spin–orbit coupling, a wide gap in r²SCAN of an oxide of Bi is typically within about 10% of the measured edge of absorption."]}, "run_times": {"this_property": ["The learned potential PET-OMat, relaxations of a supercell with a vacancy (79 atoms, 1 defect position): 60 s on 16 vCPUs (AMD EPYC).", "r²SCAN relaxation in a fixed cell, 13 runs (8 k-points): from 66 s (80 atoms, 6 steps) to 3.9 min (79 atoms, spin-polarised, 15 steps) on 16 vCPUs, summing to 26 min.", "r²SCAN single point, 14 runs (79 atoms, spin-polarised): from 47 s (8 k-points) to 1.8 min (16 k-points) on 16 vCPUs (AMD EPYC), summing to 16 min.", "r²SCAN single point, 2 runs (20 atoms): 12 s (32 k-points) and 20 s (64 k-points) on 4 vCPUs (AMD EPYC).", "Together these used 11 vCPU-hours.", "Its runs, timed or not, include those on the perfect crystal, but not any shared ones behind its element's energy."]}}